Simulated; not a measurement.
{"formula": "C17H9Cl2NO3Zn", "space_group": "P-1", "property": "effective masses", "method": {"name": "r²SCAN+rVV10 without spin–orbit coupling or phonons, as the bare bands' conductivity masses, averaged over each edge's carriers at 300 K", "program": "The DFT code and BoltzTraP2 26.3.1"}, "notes": ["A carrier's mass is the harmonic mean over directions.", "The distance to the next band is the least at one k-point, among the states within 0.1 eV of the edge.", "Coordinates of k are in the reciprocal axes of the conventional cell."], "caution": "The crystal's structure or ground state is in some doubt; see the notes after the results.", "values": {"electron_mass_mₑ": 5.4, "electron_masses_by_direction_mₑ": {"at 3° from a": 2.3, "at 8° from the normal to the ab plane": 11, "at 3° from the normal to the ac plane": 39}, "electron_density_of_states_mass_mₑ": 6.0, "effective_density_of_conduction_states_at_300_K_per_cm3": 3.7e+20, "conduction_bottom_at": "zone-boundary point k = (0, 0.5, 0)", "distance_to_the_next_conduction_band_eV": 0.16, "hole_mass_mₑ": 4.6, "hole_masses_by_direction_mₑ": {"at 3° from a": 2.2, "at 5° from b": 7.2, "at 5° from the normal to the ab plane": 21}, "hole_density_of_states_mass_mₑ": 4.3, "effective_density_of_valence_states_at_300_K_per_cm3": 2.2e+20, "valence_top_at": "zone-boundary point k = (0.5, 0, −0.5)", "distance_to_the_next_valence_band_eV": 0.07}, "structure": {"cell": {"a": 8.064, "b": 9.239, "c": 9.807, "alpha": 99.24, "beta": 97.46, "gamma": 91.99}, "sites": [["N", "2i", 0.0567, 0.3407, 0.2059], ["H", "2i", 0.018, 0.1445, 0.6165], ["H", "2i", 0.1141, 0.5981, 0.9463], ["H", "2i", 0.1231, 0.3418, 0.8242], ["H", "2i", 0.2391, 0.9268, 0.8526], ["H", "2i", 0.4106, 0.9812, 0.7673], ["H", "2i", 0.3744, 0.8654, 0.2736], ["H", "2i", 0.3655, 0.6183, 0.1299], ["H", "2i", 0.4359, 0.0846, 0.4972], ["H", "2i", 0.4725, 0.5758, 0.7901], ["Zn", "2i", 0.1324, 0.1434, 0.0971], ["C", "2i", 0.0392, 0.5603, 0.846], ["C", "2i", 0.0433, 0.4177, 0.777], ["C", "2i", 0.0555, 0.7736, 0.4266], ["C", "2i", 0.0546, 0.628, 0.3528], ["C", "2i", 0.1563, 0.8034, 0.5513], ["C", "2i", 0.155, 0.5214, 0.4098], ["C", "2i", 0.1502, 0.3806, 0.3304], ["C", "2i", 0.2554, 0.6975, 0.6075], ["C", "2i", 0.2595, 0.5547, 0.5413], ["C", "2i", 0.2524, 0.2666, 0.3793], ["C", "2i", 0.2983, 0.9094, 0.758], ["C", "2i", 0.359, 0.4432, 0.5953], ["C", "2i", 0.3528, 0.3011, 0.5148], ["C", "2i", 0.4501, 0.7812, 0.3105], ["C", "2i", 0.4439, 0.6413, 0.2302], ["C", "2i", 0.4474, 0.1911, 0.5633], ["C", "2i", 0.4628, 0.4693, 0.7244], ["O", "2i", 0.1816, 0.932, 0.6403], ["O", "2i", 0.2515, 0.1444, 0.3032], ["O", "2i", 0.3414, 0.7593, 0.7298], ["Cl", "2i", 0.1073, 0.8836, 0.081], ["Cl", "2i", 0.3454, 0.2209, 0.9979]], "relaxed_in": "r²SCAN+rVV10", "starting_structure": "a measured one from the Crystallography Open Database"}, "ground_state": {"method": "r²SCAN+rVV10", "program": "dft", "energy_above_hull_meV_per_atom": 237, "magnetic_order": "none"}, "notes_on_the_results": {"notes": ["The remaining notes are on the crystal's structure and ground state.", "Its volume ends 5% smaller than in the measured structure from which it began. The calculation leaves out thermal and zero-point expansion.", "In our tests on crystals of molecules, so narrow a gap in r²SCAN+rVV10 was typically 25 to 40% narrower than HSE06's, which may itself be too narrow."], "on_the_method": {"known_error": "We have no test on crystals of molecules or on bands as narrow as its electrons' and holes', whose masses depend strongly on the functional, and whose real carriers often hop as small polarons."}}, "run_times": {"this_property": ["r²SCAN+rVV10 single point with band energies, 6 runs (66 atoms, 18 k-points): from 8 s (bands at 1 k-point) to 71 s (bands at 320 k-points) on 16 vCPUs (AMD EPYC), summing to 3.7 min.", "BoltzTraP2, band interpolation and Boltzmann transport (66 atoms, 6 bands, 319 irreducible k-points): 4 s on 4 vCPUs (AMD EPYC).", "Together these used 59 vCPU-minutes."]}}